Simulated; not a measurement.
{"formula": "C11H18N6", "space_group": "P-1", "property": "effective masses", "method": {"name": "r²SCAN+rVV10 without spin–orbit coupling or phonons, as the bare bands' conductivity masses, averaged over each edge's carriers at 300 K", "program": "The DFT code and BoltzTraP2 26.3.1"}, "notes": ["A carrier's mass is the harmonic mean over directions.", "The distance to the next band is the least at one k-point, among the states within 0.1 eV of the edge.", "Values are capped at 50 mₑ. A heavier mass is only rough, and the interpolation's noise can make it far too light.", "Coordinates of k are in the reciprocal axes of the conventional cell.", "The remaining notes are on the crystal's structure and ground state.", "In a crystal of molecules, the gap in r²SCAN+rVV10 was typically 35 to 45% narrower than by G₀W₀ in our tests."], "structure": {"cell": {"a": 5.413, "b": 10.201, "c": 10.313, "alpha": 75.79, "beta": 82.88, "gamma": 84.04}, "sites": [["C", "2i", 0.0213, 0.3648, 0.1665], ["C", "2i", 0.0646, 0.8517, 0.8036], ["C", "2i", 0.1361, 0.0806, 0.8211], ["C", "2i", 0.1495, 0.2679, 0.2839], ["C", "2i", 0.2808, 0.7137, 0.9709], ["C", "2i", 0.291, 0.598, 0.3887], ["C", "2i", 0.3539, 0.8599, 0.9478], ["C", "2i", 0.3646, 0.8192, 0.4598], ["C", "2i", 0.4244, 0.0887, 0.6053], ["C", "2i", 0.4143, 0.2612, 0.7144], ["C", "2i", 0.4645, 0.5443, 0.2788], ["H", "2i", 0.0397, 0.8931, 0.2257], ["H", "2i", 0.0588, 0.5389, 0.8127], ["H", "2i", 0.0658, 0.2869, 0.3811], ["H", "2i", 0.1259, 0.1264, 0.907], ["H", "2i", 0.1499, 0.3849, 0.0734], ["H", "2i", 0.113, 0.6462, 0.3514], ["H", "2i", 0.142, 0.6881, 0.0589], ["H", "2i", 0.1859, 0.8675, 0.4249], ["H", "2i", 0.2521, 0.5193, 0.48], ["H", "2i", 0.27, 0.1029, 0.5421], ["H", "2i", 0.3491, 0.2804, 0.2764], ["H", "2i", 0.3474, 0.8929, 0.0413], ["H", "2i", 0.3603, 0.512, 0.2097], ["H", "2i", 0.3474, 0.7967, 0.5693], ["H", "2i", 0.4418, 0.6402, 0.9843], ["H", "2i", 0.4157, 0.5439, 0.6748], ["H", "2i", 0.4943, 0.9824, 0.6291], ["H", "2i", 0.4597, 0.1271, 0.1069], ["N", "2i", 0.1091, 0.1291, 0.2753], ["N", "2i", 0.1602, 0.9361, 0.8652], ["N", "2i", 0.1699, 0.7207, 0.8472], ["N", "2i", 0.346, 0.1334, 0.7294], ["N", "2i", 0.3845, 0.3423, 0.7942], ["N", "2i", 0.4458, 0.6989, 0.4086]], "relaxed_in": "r²SCAN+rVV10", "starting_structure": "a measured one from the Crystallography Open Database"}, "values": {"electron_mass_mₑ": 4.2, "electron_masses_by_direction_mₑ": {"at 20° from a": 3.4, "at 15° from [1−10]": 3.5, "at 16° from the normal to the ab plane": 7.1}, "electron_density_of_states_mass_mₑ": 5.1, "effective_density_of_conduction_states_at_300_K_per_cm3": 2.9e+20, "conduction_bottom_at": "near k = (0.28, −0.17, 0.5)", "distance_to_the_next_conduction_band_eV": 0.07, "hole_mass_mₑ": 4.5, "hole_masses_by_direction_mₑ": {"at 6° from a": 2.1, "along b": 5.6, "at 2° from the normal to the ab plane": "over 50"}, "hole_density_of_states_mass_mₑ": 5.4, "effective_density_of_valence_states_at_300_K_per_cm3": 3.1e+20, "valence_top_at": "zone-boundary point k = (0, 0.5, 0)", "distance_to_the_next_valence_band_eV": 0.01}, "ground_state": {"method": "r²SCAN+rVV10", "program": "dft", "energy_above_hull_meV_per_atom": 191, "magnetic_order": "none"}, "notes_on_the_results": {"notes": ["Holes, whose edge lies at the zone-boundary point k = (0, 0.5, 0): 2.09 mₑ at 6° from a, 5.56 along b and 63 at 2° from the normal to the ab plane, with a harmonic mean of 4.45. Their density-of-states mass, with all bands and valleys, is 5.36 mₑ. At the edge's own wavevector, the next band lies 0.06 eV lower. Among the states within 0.1 eV of the edge, that vertical distance falls to about 0.01 eV.", "The remaining notes are on the crystal's structure and ground state.", "Its volume ends 6% smaller than in the measured structure from which it began. The calculation leaves out thermal and zero-point expansion."], "on_the_method": {"known_error": "We have no test on crystals of molecules or on bands as narrow as its electrons' and holes', whose masses depend strongly on the functional, and whose real carriers often hop as small polarons."}}, "run_times": {"this_property": ["r²SCAN+rVV10 single point with band energies, 6 runs (70 atoms, 20 k-points): from 11 s (bands at 1 k-point) to 81 s (bands at 320 k-points) on 16 vCPUs, summing to 3.3 min.", "BoltzTraP2, band interpolation and Boltzmann transport (70 atoms, 9 bands, 553 irreducible k-points): 5 s on 4 vCPUs (AMD EPYC).", "Together these used 53 vCPU-minutes."]}}